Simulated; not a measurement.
{"material": "amorphous Sm₀.₉Zr₀.₁O₁.₅₅ on 4H-SiC", "family": "amorphous insulators on GaN and silicon carbide", "design": {"channel": "4H-SiC", "host": "Sm", "guest": "Zr", "share": 0.1, "nitrogen": 0}, "what": "one periodic stack of partly crystallised Sm₀.₉Zr₀.₁O₁.₅₅ and 4H-SiC(0001), with two interfaces", "formula": "Sm32Zr3C120H24O66Si120", "method": "Quenched from the melt with the learned potential PET-MAD, and partly relaxed in r²SCAN (our DFT code) with the channel's inner planes held. The barriers use this stack's line-up, HSE06 edges for the channel, and dielectric-dependent PBE0 edges for the vibrating glass. The channel is two mirrored halves, whose backs are capped with hydrogen and face each other across a gap.", "check_against_measurements": {"summary": "Barriers for holes were compared with 18 photoemission values from three groups, mostly of simple oxides on GaN. A change of insulator within one group's values was 0.63 eV off, against 1.03 eV for predicting no change, but among the metal oxides alone it was hardly better than predicting no change. Barriers for electrons failed the same check (1.6 eV off, no better than no change), and oxynitrides, the interface's own dipole and the other properties are unchecked.", "properties": {"barrier for holes": {"bar": "missed, with an error in a change of 0.63 eV, where 0.5 was allowed and predicting no change gives 1.03", "least_change_taken_as_resolved": "0.65 eV"}}, "failed": {"barrier for electrons": "an error in a change of 1.63 eV, against a bar of 0.50 and 1.60 for predicting no change"}}, "known_limit": "Against 12 measured cases on GaN and SiC, ten of this method's conduction edges were within about 0.8 eV, as often high as low. MgO's was about 3 eV too low, and that of an oxide of Al and Ti 1.5 eV too high. So a change in the barrier for electrons between insulators was no better than predicting none. Where our DFT code holds a lanthanide's 4f shell in the core, it uses pslibrary's PAW files with an added f projector. That projector was set by agreement with VASP, so a repeat in VASP isn't wholly independent.", "caveats": ["The learned potential treated Sm as Y. DFT has Sm with its 4f shell in the core, so the edges leave out any 4f levels.", "By our own rule, a cell is partly crystallised if its cations' strongest Bragg peak is over half a perfect crystal's. Glassy ones have 0.15 to 0.4 of it, and some lie between.", "The hybrid's gaps of these glasses can miss those of real films by about 2 eV either way. Silica's is 9.9 eV against a measured 8.9 (Afanas'ev and Stesmans, 2000), and MgO's barriers on GaN are 2.3 eV for holes and 0.1 for electrons, against a measured 1.2 and 2.8 (Supardan and colleagues, 2019)."], "caution": "Some of these results are doubtful; see the notes after them.", "quench_ps": 13.8, "partly_crystallised": true, "strongest_bragg_peak_of_the_cations": 0.566, "barriers_ev": {"electrons": 0.719, "holes": 1.416}, "r2scan_gap_at_one_k_point_ev": 1.817, "largest_force_left_ev_angstrom": 0.055, "structure_from_learned_potential": {"lattice_angstrom": [[9.228, 5.328, 0.0], [-9.228, 5.328, 0.0], [0.0, 0.0, 45.038]], "sites_fractional": [["Si", 0.9913, 0.4951, 0.609], ["Si", 0.1647, 0.8362, 0.6095], ["Si", 0.9991, 0.0017, 0.6104], ["Si", 0.1607, 0.3335, 0.6093], ["Si", 0.3301, 0.6687, 0.6048], ["Si", 0.333, 0.1742, 0.6098], ["Si", 0.4958, 0.5054, 0.6084], ["Si", 0.6663, 0.8347, 0.6078], ["Si", 0.4924, 0.0029, 0.6088], ["Si", 0.6617, 0.3353, 0.6095], ["Si", 0.8309, 0.6661, 0.6092], ["Si", 0.8282, 0.1657, 0.6098], ["C", 0.1602, 0.6665, 0.5949], ["C", 0.3283, 0.0035, 0.5946], ["C", 0.1641, 0.1685, 0.5953], ["C", 0.3276, 0.4993, 0.5938], ["C", 0.4986, 0.8367, 0.5943], ["C", 0.4981, 0.3381, 0.5946], ["C", 0.6652, 0.6679, 0.5943], ["C", 0.8332, 0.0023, 0.5949], ["C", 0.6632, 0.168, 0.5952], ["C", 0.8291, 0.4997, 0.5944], ["C", 0.9977, 0.8346, 0.5953], ["C", 0.9947, 0.3315, 0.5947], ["Si", 0.1654, 0.6666, 0.5526], ["Si", 0.3322, 0.0009, 0.5529], ["Si", 0.166, 0.1667, 0.5533], ["Si", 0.3322, 0.4995, 0.5522], ["Si", 0.4999, 0.834, 0.5524], ["Si", 0.4998, 0.334, 0.5529], ["Si", 0.6668, 0.6666, 0.5527], ["Si", 0.8339, 0.0008, 0.553], ["Si", 0.6663, 0.1672, 0.5532], ["Si", 0.8324, 0.4997, 0.5528], ["Si", 0.9997, 0.8339, 0.5532], ["Si", 0.9987, 0.3325, 0.5529], ["C", 0.1667, 0.5, 0.5387], ["C", 0.3333, 0.8333, 0.5387], ["C", 0.1667, 1.0, 0.5387], ["C", 0.3333, 0.3333, 0.5387], ["C", 0.5, 0.6667, 0.5387], ["C", 0.5, 0.1667, 0.5387], ["C", 0.6667, 0.5, 0.5387], ["C", 0.8333, 0.8333, 0.5387], ["C", 0.6667, 1.0, 0.5387], ["C", 0.8333, 0.3333, 0.5387], ["C", 0.0, 0.6667, 0.5387], ["C", 0.0, 0.1667, 0.5387], ["Si", 0.1667, 0.5, 0.4967], ["Si", 0.3333, 0.8333, 0.4967], ["Si", 0.1667, 1.0, 0.4967], ["Si", 0.3333, 0.3333, 0.4967], ["Si", 0.5, 0.6667, 0.4967], ["Si", 0.5, 0.1667, 0.4967], ["Si", 0.6667, 0.5, 0.4967], ["Si", 0.8333, 0.8333, 0.4967], ["Si", 0.6667, 1.0, 0.4967], ["Si", 0.8333, 0.3333, 0.4967], ["Si", 0.0, 0.6667, 0.4967], ["Si", 0.0, 0.1667, 0.4967], ["C", 0.1667, 0.6667, 0.4827], ["C", 0.3333, 0.0, 0.4827], ["C", 0.1667, 0.1667, 0.4827], ["C", 0.3333, 0.5, 0.4827], ["C", 0.5, 0.8333, 0.4827], ["C", 0.5, 0.3333, 0.4827], ["C", 0.6667, 0.6667, 0.4827], ["C", 0.8333, 0.0, 0.4827], ["C", 0.6667, 0.1667, 0.4827], ["C", 0.8333, 0.5, 0.4827], ["C", 0.0, 0.8333, 0.4827], ["C", 0.0, 0.3333, 0.4827], ["Si", 0.1667, 0.6667, 0.4407], ["Si", 0.3333, 0.0, 0.4407], ["Si", 0.1667, 0.1667, 0.4407], ["Si", 0.3333, 0.5, 0.4407], ["Si", 0.5, 0.8333, 0.4407], ["Si", 0.5, 0.3333, 0.4407], ["Si", 0.6667, 0.6667, 0.4407], ["Si", 0.8333, 0.0, 0.4407], ["Si", 0.6667, 0.1667, 0.4407], ["Si", 0.8333, 0.5, 0.4407], ["Si", 0.0, 0.8333, 0.4407], ["Si", 0.0, 0.3333, 0.4407], ["C", 1.0, 0.5, 0.4269], ["C", 0.1667, 0.8333, 0.4269], ["C", 0.0, 0.0, 0.4269], ["C", 0.1667, 0.3333, 0.4269], ["C", 0.3333, 0.6667, 0.4269], ["C", 0.3333, 0.1667, 0.4269], ["C", 0.5, 0.5, 0.4269], ["C", 0.6667, 0.8333, 0.4269], ["C", 0.5, 1.0, 0.4269], ["C", 0.6667, 0.3333, 0.4269], ["C", 0.8333, 0.6667, 0.4269], ["C", 0.8333, 0.1667, 0.4269], ["Si", 1.0, 0.5, 0.3848], ["Si", 0.1667, 0.8333, 0.3848], ["Si", 0.0, 0.0, 0.3848], ["Si", 0.1667, 0.3333, 0.3848], ["Si", 0.3333, 0.6667, 0.3848], ["Si", 0.3333, 0.1667, 0.3848], ["Si", 0.5, 0.5, 0.3848], ["Si", 0.6667, 0.8333, 0.3848], ["Si", 0.5, 1.0, 0.3848], ["Si", 0.6667, 0.3333, 0.3848], ["Si", 0.8333, 0.6667, 0.3848], ["Si", 0.8333, 0.1667, 0.3848], ["C", 0.1667, 0.6667, 0.3708], ["C", 0.3333, 0.0, 0.3708], ["C", 0.1667, 0.1667, 0.3708], ["C", 0.3333, 0.5, 0.3708], ["C", 0.5, 0.8333, 0.3708], ["C", 0.5, 0.3333, 0.3708], ["C", 0.6667, 0.6667, 0.3708], ["C", 0.8333, 0.0, 0.3708], ["C", 0.6667, 0.1667, 0.3708], ["C", 0.8333, 0.5, 0.3708], ["C", 0.0, 0.8333, 0.3708], ["C", 0.0, 0.3333, 0.3708], ["H", 0.1667, 0.6667, 0.3471], ["H", 0.3333, 0.0, 0.3471], ["H", 0.1667, 0.1667, 0.3471], ["H", 0.3333, 0.5, 0.3471], ["H", 0.5, 0.8333, 0.3471], ["H", 0.5, 0.3333, 0.3471], ["H", 0.6667, 0.6667, 0.3471], ["H", 0.8333, 0.0, 0.3471], ["H", 0.6667, 0.1667, 0.3471], ["H", 0.8333, 0.5, 0.3471], ["H", 0.0, 0.8333, 0.3471], ["H", 0.0, 0.3333, 0.3471], ["Si", 0.004, 0.5014, 0.9989], ["Si", 0.166, 0.829, 0.9984], ["Si", 0.0085, 0.0001, 0.9999], ["Si", 0.1712, 0.3346, 0.9987], ["Si", 0.3354, 0.6672, 0.0005], ["Si", 0.3362, 0.1649, 0.9996], ["Si", 0.5032, 0.4977, 0.0001], ["Si", 0.6693, 0.833, 0.0001], ["Si", 0.5027, 0.0006, 0.0076], ["Si", 0.6751, 0.3391, 0.9985], ["Si", 0.8344, 0.6714, 0.9997], ["Si", 0.8428, 0.1652, 0.9963], ["C", 0.1694, 0.6666, 0.0138], ["C", 0.3333, 0.9971, 0.0138], ["C", 0.1723, 0.1686, 0.0138], ["C", 0.3374, 0.5013, 0.0136], ["C", 0.5027, 0.8337, 0.0145], ["C", 0.5042, 0.3313, 0.0133], ["C", 0.6663, 0.6662, 0.0144], ["C", 0.8379, 0.9997, 0.0129], ["C", 0.673, 0.1681, 0.0115], ["C", 0.8376, 0.5033, 0.0134], ["C", 0.0041, 0.8329, 0.0142], ["C", 0.0019, 0.333, 0.0128], ["Si", 0.1662, 0.6661, 0.0557], ["Si", 0.3322, 0.9992, 0.0565], ["Si", 0.1676, 0.1674, 0.0556], ["Si", 0.3335, 0.4998, 0.0557], ["Si", 0.5003, 0.8327, 0.0569], ["Si", 0.5008, 0.3335, 0.0556], ["Si", 0.6668, 0.6665, 0.056], ["Si", 0.8349, 0.0004, 0.0552], ["Si", 0.669, 0.1679, 0.0558], ["Si", 0.8342, 0.501, 0.0554], ["Si", 0.0005, 0.8328, 0.0558], ["Si", 0.0003, 0.3329, 0.055], ["C", 0.1667, 0.5, 0.0698], ["C", 0.3333, 0.8333, 0.0698], ["C", 0.1667, 1.0, 0.0698], ["C", 0.3333, 0.3333, 0.0698], ["C", 0.5, 0.6667, 0.0698], ["C", 0.5, 0.1667, 0.0698], ["C", 0.6667, 0.5, 0.0698], ["C", 0.8333, 0.8333, 0.0698], ["C", 0.6667, 1.0, 0.0698], ["C", 0.8333, 0.3333, 0.0698], ["C", 0.0, 0.6667, 0.0698], ["C", 0.0, 0.1667, 0.0698], ["Si", 0.1667, 0.5, 0.1118], ["Si", 0.3333, 0.8333, 0.1118], ["Si", 0.1667, 1.0, 0.1118], ["Si", 0.3333, 0.3333, 0.1118], ["Si", 0.5, 0.6667, 0.1118], ["Si", 0.5, 0.1667, 0.1118], ["Si", 0.6667, 0.5, 0.1118], ["Si", 0.8333, 0.8333, 0.1118], ["Si", 0.6667, 1.0, 0.1118], ["Si", 0.8333, 0.3333, 0.1118], ["Si", 0.0, 0.6667, 0.1118], ["Si", 0.0, 0.1667, 0.1118], ["C", 0.1667, 0.6667, 0.1258], ["C", 0.3333, 0.0, 0.1258], ["C", 0.1667, 0.1667, 0.1258], ["C", 0.3333, 0.5, 0.1258], ["C", 0.5, 0.8333, 0.1258], ["C", 0.5, 0.3333, 0.1258], ["C", 0.6667, 0.6667, 0.1258], ["C", 0.8333, 0.0, 0.1258], ["C", 0.6667, 0.1667, 0.1258], ["C", 0.8333, 0.5, 0.1258], ["C", 0.0, 0.8333, 0.1258], ["C", 0.0, 0.3333, 0.1258], ["Si", 0.1667, 0.6667, 0.1677], ["Si", 0.3333, 0.0, 0.1677], ["Si", 0.1667, 0.1667, 0.1677], ["Si", 0.3333, 0.5, 0.1677], ["Si", 0.5, 0.8333, 0.1677], ["Si", 0.5, 0.3333, 0.1677], ["Si", 0.6667, 0.6667, 0.1677], ["Si", 0.8333, 0.0, 0.1677], ["Si", 0.6667, 0.1667, 0.1677], ["Si", 0.8333, 0.5, 0.1677], ["Si", 0.0, 0.8333, 0.1677], ["Si", 0.0, 0.3333, 0.1677], ["C", 1.0, 0.5, 0.1816], ["C", 0.1667, 0.8333, 0.1816], ["C", 0.0, 0.0, 0.1816], ["C", 0.1667, 0.3333, 0.1816], ["C", 0.3333, 0.6667, 0.1816], ["C", 0.3333, 0.1667, 0.1816], ["C", 0.5, 0.5, 0.1816], ["C", 0.6667, 0.8333, 0.1816], ["C", 0.5, 1.0, 0.1816], ["C", 0.6667, 0.3333, 0.1816], ["C", 0.8333, 0.6667, 0.1816], ["C", 0.8333, 0.1667, 0.1816], ["Si", 1.0, 0.5, 0.2236], ["Si", 0.1667, 0.8333, 0.2236], ["Si", 0.0, 0.0, 0.2236], ["Si", 0.1667, 0.3333, 0.2236], ["Si", 0.3333, 0.6667, 0.2236], ["Si", 0.3333, 0.1667, 0.2236], ["Si", 0.5, 0.5, 0.2236], ["Si", 0.6667, 0.8333, 0.2236], ["Si", 0.5, 1.0, 0.2236], ["Si", 0.6667, 0.3333, 0.2236], ["Si", 0.8333, 0.6667, 0.2236], ["Si", 0.8333, 0.1667, 0.2236], ["C", 0.1667, 0.6667, 0.2376], ["C", 0.3333, 0.0, 0.2376], ["C", 0.1667, 0.1667, 0.2376], ["C", 0.3333, 0.5, 0.2376], ["C", 0.5, 0.8333, 0.2376], ["C", 0.5, 0.3333, 0.2376], ["C", 0.6667, 0.6667, 0.2376], ["C", 0.8333, 0.0, 0.2376], ["C", 0.6667, 0.1667, 0.2376], ["C", 0.8333, 0.5, 0.2376], ["C", 0.0, 0.8333, 0.2376], ["C", 0.0, 0.3333, 0.2376], ["H", 0.1667, 0.6667, 0.2614], ["H", 0.3333, 0.0, 0.2614], ["H", 0.1667, 0.1667, 0.2614], ["H", 0.3333, 0.5, 0.2614], ["H", 0.5, 0.8333, 0.2614], ["H", 0.5, 0.3333, 0.2614], ["H", 0.6667, 0.6667, 0.2614], ["H", 0.8333, 0.0, 0.2614], ["H", 0.6667, 0.1667, 0.2614], ["H", 0.8333, 0.5, 0.2614], ["H", 0.0, 0.8333, 0.2614], ["H", 0.0, 0.3333, 0.2614], ["Sm", 0.4885, 0.6411, 0.9347], ["O", 0.6354, 0.1251, 0.7067], ["O", 0.0126, 0.5024, 0.9056], ["Sm", 0.7681, 0.8568, 0.7917], ["O", 0.4249, 0.2283, 0.7083], ["Sm", 0.9691, 0.85, 0.8631], ["Sm", 0.0313, 0.2967, 0.9278], ["O", 0.0009, 0.8346, 0.6969], ["O", 0.688, 0.3509, 0.9624], ["O", 0.6781, 0.4368, 0.9028], ["O", 0.7903, 0.847, 0.8403], ["O", 0.5599, 0.9638, 0.8543], ["O", 0.1307, 0.116, 0.7123], ["Sm", 0.6024, 0.9559, 0.675], ["O", 0.0923, 0.3343, 0.8556], ["O", 0.658, 0.1847, 0.7685], ["Sm", 0.0422, 0.5024, 0.8575], ["O", 0.7864, 0.4805, 0.7036], ["Sm", 0.2924, 0.3504, 0.8715], ["O", 0.1653, 0.8321, 0.6457], ["Sm", 0.1793, 0.0082, 0.9271], ["O", 0.5197, 0.6836, 0.8071], ["O", 0.3339, 0.431, 0.7021], ["O", 0.2897, 0.1262, 0.763], ["O", 0.0121, 0.5129, 0.9626], ["Sm", 0.0956, 0.5044, 0.7403], ["O", 0.5205, 0.2612, 0.8248], ["O", 0.625, 0.8865, 0.7592], ["O", 0.8071, 0.9925, 0.6991], ["O", 0.9689, 0.6289, 0.7506], ["Sm", 0.0113, 0.6578, 0.677], ["Sm", 0.4923, 0.4557, 0.8039], ["O", 0.1438, 0.5817, 0.6959], ["O", 0.9656, 0.8018, 0.9104], ["O", 0.3814, 0.9465, 0.8094], ["O", 0.671, 0.8386, 0.6434], ["O", 0.8545, 0.1619, 0.9602], ["O", 0.4782, 0.9992, 0.6441], ["Sm", 0.8417, 0.9063, 0.9324], ["Sm", 0.644, 0.1459, 0.8157], ["O", 0.5041, 0.4871, 0.9634], ["Sm", 0.959, 0.6431, 0.7997], ["O", 0.4692, 0.7483, 0.6925], ["Sm", 0.8606, 0.5564, 0.9313], ["Sm", 0.5024, 0.3172, 0.9344], ["O", 0.3403, 0.1485, 0.9637], ["O", 0.8189, 0.7789, 0.7495], ["O", 0.203, 0.9736, 0.855], ["Sm", 0.0758, 0.9016, 0.7431], ["O", 0.9772, 0.4846, 0.6448], ["Sm", 0.2702, 0.0773, 0.8105], ["Sm", 0.0121, 0.174, 0.6801], ["O", 0.4822, 0.5184, 0.644], ["Sm", 0.4635, 0.0945, 0.7391], ["O", 0.9461, 0.2921, 0.7125], ["Sm", 0.5354, 0.4083, 0.678], ["Sm", 0.3016, 0.5607, 0.6697], ["Sm", 0.7839, 0.1057, 0.743], ["Zr", 0.7437, 0.5694, 0.7419], ["Sm", 0.7968, 0.3114, 0.68], ["O", 0.6545, 0.827, 0.9643], ["O", 0.2671, 0.9224, 0.7196], ["O", 0.0972, 0.5331, 0.8026], ["O", 0.0154, 0.0983, 0.9088], ["O", 0.0238, 0.9977, 0.9643], ["O", 0.3338, 0.2137, 0.9022], ["O", 0.8328, 0.6646, 0.6452], ["O", 0.3477, 0.6822, 0.9643], ["O", 0.2814, 0.7003, 0.851], ["Sm", 0.2006, 0.6777, 0.9306], ["O", 0.8176, 0.3384, 0.8389], ["O", 0.6565, 0.3387, 0.6457], ["Zr", 0.3518, 0.9036, 0.8619], ["O", 0.6527, 0.77, 0.903], ["O", 0.3415, 0.1904, 0.6457], ["O", 0.1583, 0.3396, 0.7602], ["O", 0.6461, 0.6156, 0.7058], ["Zr", 0.2908, 0.2907, 0.7361], ["Sm", 0.5068, 0.6832, 0.7345], ["O", 0.7309, 0.5556, 0.792], ["O", 0.8717, 0.0998, 0.7908], ["O", 0.9206, 0.6351, 0.8495], ["O", 0.1566, 0.3409, 0.6453], ["O", 0.1713, 0.8289, 0.9622], ["O", 0.2977, 0.5172, 0.9066], ["O", 0.0446, 0.8787, 0.7956], ["O", 0.3105, 0.6576, 0.7542], ["O", 0.2655, 0.2847, 0.8189], ["Sm", 0.5762, 0.7514, 0.8576], ["O", 0.1775, 0.3405, 0.963], ["Sm", 0.7996, 0.8029, 0.6786], ["Sm", 0.2328, 0.02, 0.6795], ["Sm", 0.3402, 0.7247, 0.7989], ["O", 0.8256, 0.6838, 0.964], ["O", 0.2976, 0.8796, 0.9053], ["O", 0.8236, 0.1629, 0.6465], ["Sm", 0.0683, 0.2941, 0.8064], ["Sm", 0.6901, 0.4376, 0.8551], ["O", 0.5029, 0.4647, 0.7541], ["O", 0.0032, 0.0055, 0.6469], ["O", 0.5162, 0.5093, 0.8541]]}, "structure_after_r2scan": {"lattice_angstrom": [[9.228, 5.328, 0.0], [-9.228, 5.328, 0.0], [0.0, 0.0, 45.038]], "sites_fractional": [["Si", 0.9921, 0.4925, 0.6085], ["Si", 0.164, 0.8354, 0.6091], ["Si", 0.9981, 0.9993, 0.6096], ["Si", 0.1581, 0.3298, 0.6075], ["Si", 0.3309, 0.669, 0.5984], ["Si", 0.3314, 0.1735, 0.6094], ["Si", 0.4979, 0.5065, 0.6079], ["Si", 0.668, 0.8348, 0.607], ["Si", 0.4905, 0.0046, 0.6084], ["Si", 0.662, 0.3345, 0.6084], ["Si", 0.8305, 0.6646, 0.6086], ["Si", 0.8277, 0.1635, 0.6089], ["C", 0.1613, 0.6655, 0.5948], ["C", 0.3268, 0.0028, 0.5943], ["C", 0.1634, 0.1667, 0.5945], ["C", 0.3278, 0.4994, 0.5935], ["C", 0.4986, 0.8373, 0.5942], ["C", 0.4975, 0.3378, 0.5945], ["C", 0.6656, 0.6678, 0.5937], ["C", 0.8331, 0.0012, 0.5941], ["C", 0.6622, 0.1664, 0.5948], ["C", 0.8305, 0.4989, 0.5942], ["C", 0.9974, 0.8326, 0.5949], ["C", 0.9935, 0.3298, 0.5938], ["Si", 0.1647, 0.6662, 0.5517], ["Si", 0.3318, 0.0014, 0.5528], ["Si", 0.1655, 0.1657, 0.5529], ["Si", 0.3324, 0.4989, 0.5513], ["Si", 0.5007, 0.835, 0.5516], ["Si", 0.5, 0.3341, 0.5529], ["Si", 0.6675, 0.6666, 0.5525], ["Si", 0.8344, 0.0006, 0.5527], ["Si", 0.666, 0.167, 0.553], ["Si", 0.8324, 0.4992, 0.5528], ["Si", 0.9997, 0.8339, 0.5531], ["Si", 0.9977, 0.3316, 0.5525], ["C", 0.1667, 0.5, 0.5387], ["C", 0.3333, 0.8333, 0.5387], ["C", 0.1667, 1.0, 0.5387], ["C", 0.3333, 0.3333, 0.5387], ["C", 0.5, 0.6667, 0.5387], ["C", 0.5, 0.1667, 0.5387], ["C", 0.6667, 0.5, 0.5387], ["C", 0.8333, 0.8333, 0.5387], ["C", 0.6667, 1.0, 0.5387], ["C", 0.8333, 0.3333, 0.5387], ["C", 0.0, 0.6667, 0.5387], ["C", 0.0, 0.1667, 0.5387], ["Si", 0.1667, 0.5, 0.4967], ["Si", 0.3333, 0.8333, 0.4967], ["Si", 0.1667, 1.0, 0.4967], ["Si", 0.3333, 0.3333, 0.4967], ["Si", 0.5, 0.6667, 0.4967], ["Si", 0.5, 0.1667, 0.4967], ["Si", 0.6667, 0.5, 0.4967], ["Si", 0.8333, 0.8333, 0.4967], ["Si", 0.6667, 1.0, 0.4967], ["Si", 0.8333, 0.3333, 0.4967], ["Si", 0.0, 0.6667, 0.4967], ["Si", 0.0, 0.1667, 0.4967], ["C", 0.1667, 0.6667, 0.4827], ["C", 0.3333, 0.0, 0.4827], ["C", 0.1667, 0.1667, 0.4827], ["C", 0.3333, 0.5, 0.4827], ["C", 0.5, 0.8333, 0.4827], ["C", 0.5, 0.3333, 0.4827], ["C", 0.6667, 0.6667, 0.4827], ["C", 0.8333, 0.0, 0.4827], ["C", 0.6667, 0.1667, 0.4827], ["C", 0.8333, 0.5, 0.4827], ["C", 0.0, 0.8333, 0.4827], ["C", 0.0, 0.3333, 0.4827], ["Si", 0.1667, 0.6667, 0.4407], ["Si", 0.3333, 0.0, 0.4407], ["Si", 0.1667, 0.1667, 0.4407], ["Si", 0.3333, 0.5, 0.4407], ["Si", 0.5, 0.8333, 0.4407], ["Si", 0.5, 0.3333, 0.4407], ["Si", 0.6667, 0.6667, 0.4407], ["Si", 0.8333, 0.0, 0.4407], ["Si", 0.6667, 0.1667, 0.4407], ["Si", 0.8333, 0.5, 0.4407], ["Si", 0.0, 0.8333, 0.4407], ["Si", 0.0, 0.3333, 0.4407], ["C", 1.0, 0.5, 0.4269], ["C", 0.1667, 0.8333, 0.4269], ["C", 0.0, 0.0, 0.4269], ["C", 0.1667, 0.3333, 0.4269], ["C", 0.3333, 0.6667, 0.4269], ["C", 0.3333, 0.1667, 0.4269], ["C", 0.5, 0.5, 0.4269], ["C", 0.6667, 0.8333, 0.4269], ["C", 0.5, 1.0, 0.4269], ["C", 0.6667, 0.3333, 0.4269], ["C", 0.8333, 0.6667, 0.4269], ["C", 0.8333, 0.1667, 0.4269], ["Si", 1.0, 0.5, 0.3848], ["Si", 0.1667, 0.8333, 0.3848], ["Si", 0.0, 0.0, 0.3848], ["Si", 0.1667, 0.3333, 0.3848], ["Si", 0.3333, 0.6667, 0.3848], ["Si", 0.3333, 0.1667, 0.3848], ["Si", 0.5, 0.5, 0.3848], ["Si", 0.6667, 0.8333, 0.3848], ["Si", 0.5, 1.0, 0.3848], ["Si", 0.6667, 0.3333, 0.3848], ["Si", 0.8333, 0.6667, 0.3848], ["Si", 0.8333, 0.1667, 0.3848], ["C", 0.1667, 0.6667, 0.3708], ["C", 0.3333, 0.0, 0.3708], ["C", 0.1667, 0.1667, 0.3708], ["C", 0.3333, 0.5, 0.3708], ["C", 0.5, 0.8333, 0.3708], ["C", 0.5, 0.3333, 0.3708], ["C", 0.6667, 0.6667, 0.3708], ["C", 0.8333, 0.0, 0.3708], ["C", 0.6667, 0.1667, 0.3708], ["C", 0.8333, 0.5, 0.3708], ["C", 0.0, 0.8333, 0.3708], ["C", 0.0, 0.3333, 0.3708], ["H", 0.1667, 0.6667, 0.3471], ["H", 0.3333, 0.0, 0.3471], ["H", 0.1667, 0.1667, 0.3471], ["H", 0.3333, 0.5, 0.3471], ["H", 0.5, 0.8333, 0.3471], ["H", 0.5, 0.3333, 0.3471], ["H", 0.6667, 0.6667, 0.3471], ["H", 0.8333, 0.0, 0.3471], ["H", 0.6667, 0.1667, 0.3471], ["H", 0.8333, 0.5, 0.3471], ["H", 0.0, 0.8333, 0.3471], ["H", 0.0, 0.3333, 0.3471], ["Si", 0.0052, 0.5005, 0.9993], ["Si", 0.1652, 0.8281, 0.9997], ["Si", 0.0083, 0.0001, 0.0009], ["Si", 0.1723, 0.3338, 0.9991], ["Si", 0.3367, 0.6656, 0.0017], ["Si", 0.336, 0.1641, 0.0013], ["Si", 0.5037, 0.4944, 0.0014], ["Si", 0.6679, 0.8321, 0.0011], ["Si", 0.5023, 0.9994, 0.0081], ["Si", 0.678, 0.3378, 0.9995], ["Si", 0.8334, 0.673, 0.001], ["Si", 0.8419, 0.1631, 0.9967], ["C", 0.17, 0.6656, 0.0143], ["C", 0.3333, 0.9959, 0.0146], ["C", 0.1721, 0.1684, 0.0146], ["C", 0.3379, 0.4993, 0.0143], ["C", 0.5024, 0.8334, 0.0154], ["C", 0.5058, 0.3294, 0.0144], ["C", 0.6647, 0.665, 0.0153], ["C", 0.8375, 0.9986, 0.0135], ["C", 0.6734, 0.1662, 0.0123], ["C", 0.8394, 0.5047, 0.0137], ["C", 0.0041, 0.8332, 0.015], ["C", 0.002, 0.3315, 0.0128], ["Si", 0.1662, 0.6659, 0.0559], ["Si", 0.3322, 0.9987, 0.0568], ["Si", 0.1675, 0.1676, 0.0559], ["Si", 0.3335, 0.4993, 0.0559], ["Si", 0.5001, 0.8328, 0.0572], ["Si", 0.5011, 0.3331, 0.056], ["Si", 0.6664, 0.6664, 0.0563], ["Si", 0.8347, 0.0002, 0.0554], ["Si", 0.6688, 0.1672, 0.0561], ["Si", 0.8345, 0.5014, 0.0555], ["Si", 0.0005, 0.8328, 0.0561], ["Si", 0.0003, 0.3325, 0.055], ["C", 0.1667, 0.5, 0.0698], ["C", 0.3333, 0.8333, 0.0698], ["C", 0.1667, 1.0, 0.0698], ["C", 0.3333, 0.3333, 0.0698], ["C", 0.5, 0.6667, 0.0698], ["C", 0.5, 0.1667, 0.0698], ["C", 0.6667, 0.5, 0.0698], ["C", 0.8333, 0.8333, 0.0698], ["C", 0.6667, 1.0, 0.0698], ["C", 0.8333, 0.3333, 0.0698], ["C", 0.0, 0.6667, 0.0698], ["C", 0.0, 0.1667, 0.0698], ["Si", 0.1667, 0.5, 0.1118], ["Si", 0.3333, 0.8333, 0.1118], ["Si", 0.1667, 1.0, 0.1118], ["Si", 0.3333, 0.3333, 0.1118], ["Si", 0.5, 0.6667, 0.1118], ["Si", 0.5, 0.1667, 0.1118], ["Si", 0.6667, 0.5, 0.1118], ["Si", 0.8333, 0.8333, 0.1118], ["Si", 0.6667, 1.0, 0.1118], ["Si", 0.8333, 0.3333, 0.1118], ["Si", 0.0, 0.6667, 0.1118], ["Si", 0.0, 0.1667, 0.1118], ["C", 0.1667, 0.6667, 0.1258], ["C", 0.3333, 0.0, 0.1258], ["C", 0.1667, 0.1667, 0.1258], ["C", 0.3333, 0.5, 0.1258], ["C", 0.5, 0.8333, 0.1258], ["C", 0.5, 0.3333, 0.1258], ["C", 0.6667, 0.6667, 0.1258], ["C", 0.8333, 0.0, 0.1258], ["C", 0.6667, 0.1667, 0.1258], ["C", 0.8333, 0.5, 0.1258], ["C", 0.0, 0.8333, 0.1258], ["C", 0.0, 0.3333, 0.1258], ["Si", 0.1667, 0.6667, 0.1677], ["Si", 0.3333, 0.0, 0.1677], ["Si", 0.1667, 0.1667, 0.1677], ["Si", 0.3333, 0.5, 0.1677], ["Si", 0.5, 0.8333, 0.1677], ["Si", 0.5, 0.3333, 0.1677], ["Si", 0.6667, 0.6667, 0.1677], ["Si", 0.8333, 0.0, 0.1677], ["Si", 0.6667, 0.1667, 0.1677], ["Si", 0.8333, 0.5, 0.1677], ["Si", 0.0, 0.8333, 0.1677], ["Si", 0.0, 0.3333, 0.1677], ["C", 1.0, 0.5, 0.1816], ["C", 0.1667, 0.8333, 0.1816], ["C", 0.0, 0.0, 0.1816], ["C", 0.1667, 0.3333, 0.1816], ["C", 0.3333, 0.6667, 0.1816], ["C", 0.3333, 0.1667, 0.1816], ["C", 0.5, 0.5, 0.1816], ["C", 0.6667, 0.8333, 0.1816], ["C", 0.5, 1.0, 0.1816], ["C", 0.6667, 0.3333, 0.1816], ["C", 0.8333, 0.6667, 0.1816], ["C", 0.8333, 0.1667, 0.1816], ["Si", 1.0, 0.5, 0.2236], ["Si", 0.1667, 0.8333, 0.2236], ["Si", 0.0, 0.0, 0.2236], ["Si", 0.1667, 0.3333, 0.2236], ["Si", 0.3333, 0.6667, 0.2236], ["Si", 0.3333, 0.1667, 0.2236], ["Si", 0.5, 0.5, 0.2236], ["Si", 0.6667, 0.8333, 0.2236], ["Si", 0.5, 1.0, 0.2236], ["Si", 0.6667, 0.3333, 0.2236], ["Si", 0.8333, 0.6667, 0.2236], ["Si", 0.8333, 0.1667, 0.2236], ["C", 0.1667, 0.6667, 0.2376], ["C", 0.3333, 0.0, 0.2376], ["C", 0.1667, 0.1667, 0.2376], ["C", 0.3333, 0.5, 0.2376], ["C", 0.5, 0.8333, 0.2376], ["C", 0.5, 0.3333, 0.2376], ["C", 0.6667, 0.6667, 0.2376], ["C", 0.8333, 0.0, 0.2376], ["C", 0.6667, 0.1667, 0.2376], ["C", 0.8333, 0.5, 0.2376], ["C", 0.0, 0.8333, 0.2376], ["C", 0.0, 0.3333, 0.2376], ["H", 0.1667, 0.6667, 0.2614], ["H", 0.3333, 0.0, 0.2614], ["H", 0.1667, 0.1667, 0.2614], ["H", 0.3333, 0.5, 0.2614], ["H", 0.5, 0.8333, 0.2614], ["H", 0.5, 0.3333, 0.2614], ["H", 0.6667, 0.6667, 0.2614], ["H", 0.8333, 0.0, 0.2614], ["H", 0.6667, 0.1667, 0.2614], ["H", 0.8333, 0.5, 0.2614], ["H", 0.0, 0.8333, 0.2614], ["H", 0.0, 0.3333, 0.2614], ["Sm", 0.4955, 0.632, 0.9355], ["O", 0.6307, 0.1234, 0.7087], ["O", 0.0169, 0.5183, 0.9064], ["Sm", 0.7642, 0.859, 0.7941], ["O", 0.4149, 0.2189, 0.7101], ["Sm", 0.9646, 0.8712, 0.8644], ["Sm", 0.0368, 0.3191, 0.9278], ["O", 0.9979, 0.8378, 0.6966], ["O", 0.7007, 0.3458, 0.9637], ["O", 0.6765, 0.461, 0.9043], ["O", 0.7755, 0.8577, 0.8428], ["O", 0.5665, 0.9985, 0.8543], ["O", 0.1242, 0.1055, 0.7139], ["Sm", 0.5964, 0.9552, 0.6752], ["O", 0.0762, 0.3408, 0.8601], ["O", 0.6948, 0.2415, 0.7657], ["Sm", 0.063, 0.5368, 0.8585], ["O", 0.7863, 0.4786, 0.7048], ["Sm", 0.276, 0.3342, 0.8737], ["O", 0.1648, 0.8246, 0.6451], ["Sm", 0.1782, 0.0124, 0.9286], ["O", 0.5219, 0.6929, 0.8077], ["O", 0.3001, 0.4041, 0.6993], ["O", 0.2737, 0.1264, 0.7636], ["O", 0.0167, 0.5096, 0.9631], ["Sm", 0.0872, 0.5018, 0.7419], ["O", 0.5111, 0.2676, 0.8262], ["O", 0.5991, 0.9022, 0.7623], ["O", 0.8038, 0.992, 0.7004], ["O", 0.9559, 0.6301, 0.7518], ["Sm", 0.0032, 0.6517, 0.678], ["Sm", 0.471, 0.4551, 0.804], ["O", 0.1531, 0.595, 0.6982], ["O", 0.964, 0.8135, 0.9121], ["O", 0.4068, 0.9896, 0.7967], ["O", 0.6676, 0.8396, 0.6424], ["O", 0.8522, 0.1557, 0.9603], ["O", 0.4706, 0.0015, 0.6438], ["Sm", 0.8392, 0.9354, 0.9335], ["Sm", 0.658, 0.1676, 0.813], ["O", 0.508, 0.4762, 0.9651], ["Sm", 0.9428, 0.6304, 0.8021], ["O", 0.4766, 0.7382, 0.6914], ["Sm", 0.8686, 0.5782, 0.9321], ["Sm", 0.5123, 0.3043, 0.9355], ["O", 0.3381, 0.1461, 0.9657], ["O", 0.7879, 0.7645, 0.749], ["O", 0.206, 0.973, 0.8568], ["Sm", 0.0643, 0.8985, 0.7443], ["O", 0.9915, 0.485, 0.6443], ["Sm", 0.2634, 0.0798, 0.8113], ["Sm", 0.0221, 0.1746, 0.6792], ["O", 0.4828, 0.5241, 0.6431], ["Sm", 0.4613, 0.0886, 0.7448], ["O", 0.9533, 0.2973, 0.7113], ["Sm", 0.523, 0.3929, 0.6766], ["Sm", 0.2907, 0.5549, 0.6685], ["Sm", 0.7939, 0.1167, 0.7435], ["Zr", 0.7286, 0.5532, 0.7426], ["Sm", 0.7926, 0.3049, 0.6799], ["O", 0.6493, 0.8296, 0.9655], ["O", 0.2622, 0.91, 0.723], ["O", 0.1146, 0.554, 0.8036], ["O", 0.0364, 0.1186, 0.907], ["O", 0.023, 0.0031, 0.9654], ["O", 0.3498, 0.2027, 0.9005], ["O", 0.8279, 0.658, 0.6445], ["O", 0.3531, 0.6783, 0.9658], ["O", 0.3039, 0.7388, 0.8538], ["Sm", 0.2139, 0.6875, 0.9314], ["O", 0.8377, 0.3806, 0.8328], ["O", 0.6569, 0.3365, 0.6444], ["Zr", 0.3693, 0.9391, 0.868], ["O", 0.6534, 0.7841, 0.9037], ["O", 0.3378, 0.1903, 0.6453], ["O", 0.1391, 0.3217, 0.7615], ["O", 0.633, 0.5948, 0.7061], ["Zr", 0.2798, 0.2854, 0.7363], ["Sm", 0.5204, 0.6926, 0.7357], ["O", 0.713, 0.5538, 0.7941], ["O", 0.848, 0.1047, 0.7949], ["O", 0.9171, 0.6513, 0.8532], ["O", 0.1578, 0.3379, 0.6431], ["O", 0.1644, 0.8254, 0.9635], ["O", 0.29, 0.5207, 0.9082], ["O", 0.0198, 0.8785, 0.7991], ["O", 0.3121, 0.6369, 0.7552], ["O", 0.2443, 0.2793, 0.8228], ["Sm", 0.5533, 0.7553, 0.8593], ["O", 0.1827, 0.341, 0.9636], ["Sm", 0.7842, 0.7913, 0.6789], ["Sm", 0.2384, 0.0126, 0.6804], ["Sm", 0.3592, 0.7578, 0.7958], ["O", 0.8207, 0.6935, 0.966], ["O", 0.3315, 0.9086, 0.9106], ["O", 0.8231, 0.158, 0.6454], ["Sm", 0.0513, 0.3028, 0.8092], ["Sm", 0.6834, 0.4541, 0.8556], ["O", 0.4898, 0.4542, 0.7535], ["O", 0.0007, 0.9988, 0.6458], ["O", 0.4986, 0.5135, 0.856]]}, "definitions": "The barrier for holes is the channel's valence edge less the insulator's, and that for electrons is the insulator's conduction edge less the channel's. By our own rule, the glass's valence edge passes over one filled level for every 20 anions, which in oxides usually puts it 0.2 to 0.7 eV under the highest, and with nitrogen can put it further. Its conduction edge passes over up to as many empty levels that are spread over fewer than ten atoms.", "notes_on_the_results": {"caveats": ["Half or more of this design's stacks partly crystallised, so its mean barriers aren't those of a wholly amorphous insulator."]}, "run_times": ["r²SCAN and HSE06 on the channel's crystal in our DFT code (8 atoms): 8 s on 16 vCPUs (Intel Xeon).", "melt, quench and vibrations of the glass with PET-MAD, 6 runs (97 atoms): 1,424 to 1,512 s each on 4 vCPUs (AMD EPYC).", "r²SCAN relaxation of the glass in our DFT code, 6 runs (97 atoms): 124 to 376 s each on 16 vCPUs (AMD EPYC, Intel Xeon).", "levels of the glass in our DFT code, once with HSE06 and twice with dielectric-dependent PBE0, 6 runs (97 atoms): 243 to 1,049 s each on 16 vCPUs (AMD EPYC, Intel Xeon).", "melt and quench of the insulator on the channel with PET-MAD, 10 runs (269 atoms): 1,135 to 3,112 s each on 16 vCPUs (AMD EPYC).", "r²SCAN relaxation of the stack in our DFT code, 10 runs (365 atoms): 235 to 446 s each on 16 vCPUs (AMD EPYC)."]}